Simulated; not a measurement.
{"fragment": "MoF5", "formula": "MoF5", "covered_by": "H*, 20 in the cell, or 14.8 a nm²", "face": "Mo₃Si(110)", "about": "Part of a network of reactions for the thermal atomic layer deposition of Mo3Si on itself. The slab was cut from the crystal at rev-vdW-DF2's lattice (a = 4.891 Å), and is 6.7 Å thick, with its lowest 44% of atoms held and Si outermost. In rev-vdW-DF2 it had the lowest surface energy of 15 endings of 5 low-index faces that aren't polar, each in its smallest cell, at chemical potentials midway between those of the film's equilibria with its two neighbouring solids. In rev-vdW-DF2's tests of this slab with Cl, CO and an adatom, a finer k-mesh than the energies' moved an energy of adsorption by up to 0.008 eV (0.5%), a wider cell (where the site was the same) by 0.005 eV (0.3%), and more held layers by 0.05 eV (3.1%), where the percentages are of those energies' mean size.", "method": "Plane-wave PAW DFT in our DFT code. rev-vdW-DF2 made the structures and vibrations, from starts that learned potentials proposed, and r²SCAN+rVV10, optB88-vdW and RPBE are single points on those structures. optB88-vdW is close kin to rev-vdW-DF2, so their agreement shows little. RPBE has no dispersion, so it binds large fragments too weakly, to the slab and to each other. A star marks what is adsorbed. Energies are electronic, with no zero-point energy unless they say so. PET-MAD ran with D3 dispersion. The slab is Mo48Si24, with its lowest 32 atoms held, in a cell of 1.35 nm² by 22.5 Å, with a dipole correction. Its k-mesh is 2×2 shifted for structures and 3×3 shifted for energies, which are extrapolated from a Gaussian smearing of 0.2 eV. Each energy had a search for lower electronic states. rev-vdW-DF2's also tested for a magnet, and the other methods have spin only where it found one. In a bond or a structure the slab's atoms are marked (s) and the layer's (l), and z is from the slab's highest atom under the layer alone. Atoms count as bonded within 1.22 times the sum of their covalent radii plus 0.1 Å, and hollows of different stacking aren't told apart. Wavenumbers are with the slab held still, so by the reduced mass the stretch of a bond to one of its atoms is too low, by up to about half where that atom is much the lighter. The layer is held still too, so the stretch of a heavy atom's bond to one of its light atoms can be several times too low. The layer's copies are spectators, and whatever the equation names is added to them. Every structure has that same count, which stay whole on the slab but are arranged anew, and its energy is taken against the layer alone, as its own search arranged it, which needn't be the lowest way. What is added can squeeze the spectators into the rest of a small cell, which can cost more than on a wide face at this coverage. Only a metal atom that is added, bare or in a complex, may bond to spectators, and not if one of its ligands is their like. Any other bond to one counts as another species, and so as another step. Whether such a layer would form, or last at a process's temperature, isn't tested here.", "the_layer_alone_in_rev-vdW-DF2": {"copies_by_their_bonds": {"H to 1 Mo": 8, "H to 3 Mo": 7, "H to 1 Si": 4, "H to 1 Mo and 1 Si": 1}}, "known_errors": ["Against 9 binding energies of H, O and small molecules on Ru, Rh and Ir, derived from measurements, the mean absolute error was 0.33 eV (29% of the mean size) in rev-vdW-DF2, 0.49 (43%) in r²SCAN+rVV10, 0.33 (29%) in optB88-vdW and 0.29 (25%) in RPBE. In rev-vdW-DF2, all of them were too strong. RPBE's error is mostly that of NH₃ and two alkanes, which it binds too weakly or not at all. In rev-vdW-DF2, 7 differences between them of over 0.2 eV (0.61 on average) were 25% off, and 100% had the right sign. So rev-vdW-DF2 missed our pass mark (0.2 eV and 25%, with differences under 50% off and 85% right in sign). Trends between faces are barely tested. No measured case had a halogen, a precursor or a large ligand, or was on Mo or a compound.", "In all 26 whole reactions that were checked against tabulated enthalpies (of metal halides, carbonyls and RuO₄), all four methods put the way from the gaseous precursor to the film too far uphill, by a mean 1.6 to 1.9 eV a molecule (47% to 57% of the mean size). Their spread doesn't show this error, and how it's shared among the steps is unknown.", "That check is of clean faces. Among spectators only two values were checked, water's binding among O on Ru and CO's barrier to burning among O on Rh (with 0.44 of a layer, against the measured 0.5), and the mean absolute error was 0.18 eV (20% of the mean size) in rev-vdW-DF2, 0.33 (37%) in r²SCAN+rVV10, 0.18 (21%) in optB88-vdW and 0.27 (30%) in RPBE. These are too few for a pass.", "A lower arrangement may exist. A fragment that is no step's reactant has seldom had such a start.", "Of 161 random states and tops on covered faces, a search twice as long from another seed found one lower by over 0.1 eV for 29 (18%), by 1.12 eV at most, and only a higher one for 25. It found one for 1 of the 2 that had none.", "In 14 random cases with no spin in the narrower cells, VASP's r²SCAN+rVV10 gave the saddles' heights over their two ends within 0.008 eV of this program's on average (1.0% of their mean size), and 0.04 eV at worst."], "search": "The learned potential PET-MAD relaxed 56 starts, and then 32 changes to the lowest. The starts brought the free molecule down onto the layer or into a hole in it, or took its poses from the clean face, so a lower form may lie behind a barrier. Some were set aside, as it broke up (7 starts). Another learned potential relaxed the lowest again. DFT relaxed 5 of the proposed structures.", "reaction": "MoF5(g) → MoF5*", "its_energy_eV": {"covered": {"rev-vdW-DF2": -2.64, "r²SCAN+rVV10": -3.18, "optB88-vdW": -2.6, "RPBE": -1.16, "range": "2.02 eV, 84% of their mean size (0.58 eV without RPBE)", "signs": "agree"}, "clean": {"rev-vdW-DF2": -2.89, "r²SCAN+rVV10": -3.13, "optB88-vdW": -2.91, "RPBE": -1.48}}, "rise_from_the_clean_face_eV": {"rev-vdW-DF2": 0.25, "r²SCAN+rVV10": -0.05, "optB88-vdW": 0.31, "RPBE": 0.32, "range": "0.37 eV, 159% of their mean size (0.36 eV without RPBE)", "signs": "differ"}, "entrance": "PET-MAD pressed the molecule through the layer onto the slab and lifted it off in several ways, and DFT relaxed only the highest point of the lowest one or two, with the height of its centre held and springs that keep its bonds from stretching far, which can raise it. A point whose layer then moved by over 0.8 Å is passed over, so the easiest way in may be lower. It lay 3.5 Å from the slab, and at -0.23 eV against the free molecule in rev-vdW-DF2. So no clear barrier over the gas was seen, but the potential may hide one further in. The layer moved by up to 0.5 Å in that relaxation, so a point further in may lie higher.", "in_rev-vdW-DF2": {"bonded": "Mo to 3 Mo and 3 Si; F to 1 Mo; F to 1 Si (×3)", "bonded_on_the_clean_face": "Mo to 3 Mo and 3 Si; F to 1 Mo; F to 1 Si (×3)", "bonds_to_the_slab_Å": {"Mo1–Mo(s)": [2.49, 3.07, 3.07], "Mo1–Si(s)": [2.93, 2.96, 2.96], "F2–Mo(s)": [2.13], "F3–Si(s)": [1.71], "F4–Si(s)": [1.73], "F5–Si(s)": [1.73]}, "own_bonds_Å": {"Mo1–F2": 2.03, "Mo1–F3": 2.21, "Mo1–F4": 2.23, "Mo1–F5": 2.23, "Mo1–F6": 1.89}, "bader_charge_e": -2.16, "bader_charges_e": {"Mo1": 1.55, "F2": -0.65, "F3": -0.84, "F4": -0.82, "F5": -0.82, "F6": -0.57}, "work_function_eV": {"the_layer_alone": 5.22, "with_it": 5.59}, "to_the_nearest_spectators_Å": ["F2–H(l) 2.50", "F2–H(l) 2.50", "F3–H(l) 3.09"], "structure_Å": "Mo1 0.00 0.00 0.99; F2 -1.16 -1.64 1.29; F3 1.25 1.76 1.44; F4 -1.96 1.00 1.34; F5 1.60 -1.52 1.34; F6 0.02 0.03 2.87; Mo(s) -0.52 1.35 -1.72; Mo(s) 1.44 -0.04 -1.72; Mo(s) -0.98 -1.39 -0.82; Si(s) 1.55 2.19 -0.19; Si(s) 1.40 -2.34 -0.17; Si(s) -2.67 0.54 -0.17; H(l) -1.32 -4.06 0.70; H(l) -3.39 -2.60 0.70; H(l) 0.33 4.63 0.74"}, "doubts": ["Some of these results are doubtful; see the notes after them."], "notes_on_the_results": {"doubts": ["On PET-MAD 7 of 56 starts of MoF5* broke up, so it may split where it reaches the slab, as most of those starts put it in a ready hole in the layer. Its state is only the lowest that stayed whole.", "In rev-vdW-DF2 1 of 4 starts of MoF5* on the clean face didn't stay as they were. The lowest of those became MoF4* + F*, 0.06 eV above the given state, which may be short-lived."]}, "run_times": ["a search for a fragment's layers with the learned potential PET-MAD (104 atoms): 1,509 s on 16 vCPUs (AMD EPYC).", "anneals by molecular dynamics, and relaxations with a learned potential, and not DFT (92 atoms): 93 s on one shared H100.", "relaxations with a learned potential, and not DFT, 2 runs (92 to 98 atoms): 1 to 2 s each on one shared H100.", "rev-vdW-DF2 relaxation of a slab in our DFT code, 10 runs (92 to 98 atoms): 75 to 505 s each on 16 vCPUs (AMD EPYC, Intel Xeon).", "rev-vdW-DF2 single point on a slab in our DFT code, with a search for lower electronic states, 6 runs (92 to 98 atoms): 21 to 1,077 s each on 16 vCPUs (AMD EPYC, Intel Xeon).", "a search for a fragment's poses with the learned potential PET-MAD (78 atoms): 1,354 s on 16 vCPUs (AMD EPYC).", "a search for a fragment's poses among spectators with the learned potential PET-MAD (98 atoms): 733 s on 16 vCPUs (Intel Xeon).", "r²SCAN+rVV10 single point on a slab in our DFT code, with a search for lower electronic states, 4 runs (92 to 98 atoms): 191 to 1,340 s each on 16 vCPUs (AMD EPYC, Intel Xeon).", "optB88-vdW single point on a slab in our DFT code, with a search for lower electronic states, 4 runs (92 to 98 atoms): 77 to 581 s each on 16 vCPUs (AMD EPYC, Intel Xeon).", "RPBE single point on a slab in our DFT code, with a search for lower electronic states, 4 runs (92 to 98 atoms): 54 to 380 s each on 16 vCPUs (AMD EPYC, Intel Xeon).", "rev-vdW-DF2 force constants of an adsorbate by finite differences in our DFT code (98 atoms): 815 s on 16 vCPUs (Intel Xeon).", "rev-vdW-DF2 relaxation with a molecule's height held in our DFT code, with the learned potential PET-MAD choosing the steps, 2 runs (98 atoms): 300 to 769 s each on 16 vCPUs (AMD EPYC, Intel Xeon)."]}